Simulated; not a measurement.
{"formula": "LaY2Au2", "space_group": "P4/mbm", "property": "magnetic ground state among collinear orders", "method": {"name": "r²SCAN", "program": "dft", "known_error": "On metals with no moment on V to Ni or in an f shell in our tests, it told rightly whether a magnet has a net moment or is an antiferromagnet in 4 of 7, gave moments to 7 of 18 that have no magnetic order, and made weak magnets' moments several times too large. Its competing phases and elements may have used any of our builds. Put on one zero, their energies agreed within 0.13 meV per atom in nine of ten, but about one magnetic run in fifty ended in another state."}, "notes": ["The moments are spins alone, and a site's is that within a sphere whose radius is about 0.4 of its atom's shortest bond.", "The values leave out spin–orbit coupling."], "caution": "Some of these results are doubtful; see the notes after them.", "values": {"magnetic_order": "antiferromagnetic", "kind_of_order_is_decided_in_this_method": true, "net_moment_μB_per_formula_unit": 0.0, "site_moments_μB": {"Y": [0.07, -0.07]}, "list_of_orders": [{"order": "the ground state's order", "energy_meV_per_magnetic_atom": -6.8}, {"order": "parallel spins", "energy_meV_per_magnetic_atom": 0}]}, "structure": {"cell": {"a": 8.228, "c": 3.904}, "sites": [["La", "2a", 0, 0, 0], ["Y", "4h", 0.1592, 0.6592, 0.5], ["Au", "4g", 0.3707, 0.8707, 0]], "relaxed_in": "r²SCAN", "starting_structure": "a calculated one from the Alexandria database"}, "ground_state": {"method": "r²SCAN", "program": "dft", "energy_above_hull_meV_per_atom": 73}, "notes_on_the_results": {"notes": ["By their coarse meshes of k-points, the list's energies can be several meV off.", "In a separate calculation of its elastic constants at 0 K, a strain lowered the structure's energy, so it came out mechanically unstable. These values are for it undistorted.", "Spins are parallel out to 3.71 Å, and opposed in all of the Y–Y pairs at 3.90 Å and in none at 4.38 Å. The spins form alternating (001) layers, 3.9 Å apart. DFT often gives a metal weak moments that the real one lacks, so this one's may not be real.", "This is the lowest state found from seven collinear starts. The list's distances and energies, per Y, are from rougher runs with fewer k-points, on the structure relaxed from parallel spins. With the two compared states relaxed and with the full k-points, this state lies 4.4 meV per Y below the state without moments."]}}